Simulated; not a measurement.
{"formula": "Y4PuSe5", "space_group": "Immm", "property": "Bader charges", "method": {"name": "r²SCAN, with Bader's analysis of the density", "program": "our DFT code", "known_error": "In our tests on over 100 crystals, our DFT code's and VASP's mean charges of an element differed by 0.01 e in the median, and by about 0.3 e at most, in perchlorates, where our DFT code's match a calculation with all the electrons."}, "notes": ["Sites are numbered by element in the order of the structure's list, and are given only where an element's atoms differ by 0.05 e or more.", "A Bader charge is not an oxidation state: in a salt it's usually smaller, and in an alloy it also counts how the atoms share the space.", "Our own script averages the atoms' charges, and gives any maximum of the density on a bond between two like atoms of a non-metal or metalloid to those atoms.", "Electrons between the atoms, as in an electride, count as an atom's unless the density has a maximum there.", "The values leave out spin–orbit coupling.", "The remaining notes are on the crystal's structure and ground state.", "A partly filled 5f shell has several states in r²SCAN, and a calculation can end in one that is up to 0.1 eV per atom above the lowest, with another gap and another ranking of the magnetic orders. In our tests, r²SCAN's volumes for metals with moments on plutonium ran from 6% too small to 10% too large.", "The ground state's moments on plutonium are the spins alone, without the orbital moments that spin–orbit coupling brings. The real moments on plutonium, and their order, may be quite different, and in many such metals they vanish.", "DFT can miss strong correlation in the 5f bands of plutonium, so the real states at the Fermi level may be quite different.", "r²SCAN can give a metal moments that are too large, or that the real one lacks, and can choose the wrong order."], "values": {"mean_charges_e": {"Y": 1.71, "Pu": 1.31, "Se": -1.63}, "charges_of_unlike_sites_e": {"Se1": -1.63, "Se2": -1.6, "Se3": -1.66}, "mean_basin_volumes_Å3": {"Y": 16.2, "Pu": 22.1, "Se": 31.1}}, "structure": {"cell": {"a": 4.083, "b": 5.791, "c": 20.514}, "sites": [["Y", "4i", 0, 0, 0.2004], ["Y", "4i", 0, 0, 0.4015], ["Pu", "2a", 0, 0, 0], ["Se", "2d", 0.5, 0, 0.5], ["Se", "4j", 0.5, 0, 0.1029], ["Se", "4j", 0.5, 0, 0.3005]], "relaxed_in": "r²SCAN", "starting_structure": "a calculated one from the Alexandria database"}, "ground_state": {"method": "r²SCAN", "program": "our DFT code", "energy_above_hull_meV_per_atom": 1, "magnetic_order": "antiferromagnetic"}, "run_times": {"this_property": ["Our DFT code, r²SCAN single point with Bader charges (20 atoms, 192 k-points, spin-polarised): 1.8 min on 16 vCPUs (Intel Xeon)."]}}